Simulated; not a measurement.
{"formula": "HgSnBi2", "space_group": "I-42d", "property": "relaxed structure and formation energy", "method": {"name": "r²SCAN+rVV10", "program": "our DFT code"}, "notes": ["A learned potential took the relaxation's first steps, and DFT finished it. No distortion of lower symmetry was looked for, except any that an order of spins or orbitals brings, so the crystal may be unstable against one.", "The values with spin–orbit coupling rest on a further run, with no atom moved. All the others leave it out. In our tests on six compounds, our DFT code and VASP differed by 0.01 eV per atom on average in the coupling's effect on the formation energy.", "The hull is built from a list of measured and predicted phases of these elements, in the same method. Most of those were relaxed by a learned potential and then loosely by DFT, which in a few left the potential's cell as it was.", "Without spin–orbit coupling, which lowers free atoms of Tl, Pb, Bi and Po, the cohesive energy is too high.", "The states at the Fermi level are averaged over about 0.1 eV.", "Our list of phases has no other structure of this formula, so none was compared."], "structure": {"cell": {"a": 6.74, "c": 13.299}, "sites": [["Hg", "4a", 0, 0, 0], ["Sn", "4b", 0, 0, 0.5], ["Bi", "8d", 0.245, 0.25, 0.125]], "relaxed_in": "r²SCAN+rVV10", "before_relaxation": {"source": "a calculated one from the Alexandria database", "space_group": "I-42d", "cell": {"a": 6.879, "c": 13.531}, "sites": [["Hg", "4a", 0, 0, 0], ["Sn", "4b", 0, 0, 0.5], ["Bi", "8d", 0.2465, 0.25, 0.125]]}}, "values": {"formation_energy_eV_per_atom": 0.145, "energy_above_hull_meV_per_atom": 145, "cohesive_energy_eV_per_atom": 2.18, "band_gap_eV": 0.0, "states_at_fermi_level_per_eV_per_atom": 0.14, "unenhanced_sommerfeld_coefficient_mJ_per_K2_per_mol_of_atoms": 0.33, "density_g_per_cm3": 8.11, "volume_Å3_per_atom": 37.76, "magnetic_order": "none", "formation_energy_with_spin_orbit_eV_per_atom": 0.125, "band_gap_with_spin_orbit_eV": 0.0, "states_at_fermi_level_with_spin_orbit_per_eV_per_atom": 0.18, "dimensions_of_bonding": 3, "is_polar": false, "nearest_neighbours_Å": {"Hg–Bi": 2.89, "Sn–Bi": 2.92}, "neighbours": {"Hg": "4 Bi at 2.89 Å [tetrahedron]", "Sn": "4 Bi at 2.92 Å [tetrahedron]", "Bi": "2 Hg at 2.89 Å and 2 Sn at 2.92 Å"}, "lowest_mixture_of_other_formulas": [{"formula": "Bi", "share_of_atoms": 0.5}, {"formula": "Hg", "share_of_atoms": 0.25}, {"formula": "Sn", "share_of_atoms": 0.25}], "energy_above_that_mixture_meV_per_atom": 145}, "notes_on_the_results": {"notes": ["The formation energy is relative to solid Hg, grey Sn and rhombohedral Bi.", "No moments survive from a start with parallel spins.", "It has no gap, as the valence and conduction bands overlap, by at least 0.45 eV.", "With spin–orbit coupling it has no gap, as the valence and conduction bands overlap by at least 0.99 eV. Without it there is none, as they overlap by at least 0.45 eV. The two overlaps come from different k-points, so a change in them needn't all be the coupling's."], "on_the_method": {"known_error": "On compounds with a large volume per atom in our tests, it missed measured formation enthalpies by 0.06 eV per atom and volumes by 1.7% on average. Its competing phases and elements may have used any of our builds. Put on one zero, their energies agreed within 0.13 meV per atom in nine of ten, but about one magnetic run in fifty ended in another state."}}, "run_times": {"relaxation_and_ground_state": ["The learned potential PET-MAD, first guess at the structure, which DFT may not use (8 atoms): 11 s on 4 vCPUs (AMD EPYC).", "Our DFT code, r²SCAN+rVV10 single point, 3 runs (8 atoms): from 13 s (147 k-points, light settings) to 23 s (147 k-points, spin-polarised, light settings) on 4 vCPUs (Intel Xeon), summing to 59 s.", "Our DFT code, r²SCAN+rVV10 relaxation, 2 runs (8 atoms): 10 s (147 k-points, 6 steps) and 14 s (288 k-points, 5 steps) on 16 vCPUs (Intel Xeon).", "Our DFT code, r²SCAN+rVV10 single point with band energies, 2 runs (8 atoms, 147 k-points): 14 s (bands at 90 k-points) and 25 s (bands at 308 k-points) on 16 vCPUs (Intel Xeon).", "Our DFT code, r²SCAN+rVV10 single point with band energies, 2 runs (8 atoms, 147 k-points): 20 s (bands at 21 k-points) and 26 s (bands at 35 k-points) on 4 vCPUs (Intel Xeon).", "Our DFT code, r²SCAN+rVV10 single point with density of states (8 atoms, 75 k-points, 600-point k-mesh for the density of states): 18 s on 16 vCPUs (Intel Xeon).", "Our DFT code, r²SCAN+rVV10+SOC single point with density of states (8 atoms, 75 k-points, 600-point k-mesh for the density of states): 28 s on 16 vCPUs (Intel Xeon).", "Our DFT code, r²SCAN+rVV10+SOC single point with band energies (8 atoms, 75 k-points, bands at 11 k-points): 9 s on 16 vCPUs (AMD EPYC).", "Together these used 39 vCPU-minutes."]}}